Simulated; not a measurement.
{"material": "amorphous W₈₀La₂₀", "nominal_atomic_percent": {"La": 20.0, "W": 80.0}, "how_its_cells_were_made": "The learned potential PET-MAD-S 1.6 cooled 6 melts of about 100 atoms (starting temperature 2800 to 2900 K) at 22 to 66 K/ps, with its pressure corrected to DFT's, to 45% of their starting temperature, and then to 300 K in a few ps. VASP, in r²SCAN at one k-point, without spin, then relaxed each glass's atoms and volume at 0 K. So fast a quench leaves more disorder than a real glass has, and the composition may really crystallise or unmix.", "caution": "Some of these results are doubtful; see the notes after them.", "cell": "Number 2 of 6. One cell's values scatter about the glass's.", "atoms_in_the_cell": {"La": 20, "W": 80}, "structure": {"method": "A learned potential's quench, relaxed in r²SCAN by VASP.", "cubic_cell_side_angstrom": 12.815, "positions_angstrom": {"La": [[10.48, 1.62, 1.81], [3.75, 9.62, 11.72], [5.52, 9.77, 2.73], [10.99, 11.07, 1.17], [1.63, 10.63, 1.14], [0.33, 3.68, 1.91], [0.48, 8.27, 11.55], [2.77, 5.79, 12.81], [10.35, 8.7, 3.78], [6.19, 7.16, 10.67], [7.46, 6.16, 2.34], [7.63, 11.12, 0.03], [3.14, 7.2, 3.86], [9.81, 7.92, 12.14], [7.47, 2.15, 1.97], [10.63, 4.76, 4.21], [4.08, 3.7, 3.04], [4.89, 3.14, 12.36], [12.72, 6.94, 2.03], [4.57, 0.18, 1.97]], "W": [[7.02, 5.78, 7.56], [0.23, 1.96, 7.02], [3.67, 1.82, 9.68], [9.02, 7.19, 8.88], [0.51, 11.46, 10.84], [0.06, 0.65, 12.48], [8.29, 12.02, 3.31], [3.13, 3.06, 5.91], [10.12, 11.42, 8.15], [5.23, 4.7, 5.76], [7.37, 4.4, 9.91], [4.0, 0.12, 5.24], [8.6, 3.64, 12.4], [9.7, 0.71, 11.72], [2.38, 8.56, 6.41], [0.9, 1.24, 9.79], [1.15, 5.51, 9.82], [1.56, 3.13, 11.45], [12.09, 1.8, 4.44], [2.98, 7.46, 9.27], [7.42, 9.49, 4.99], [8.59, 6.92, 5.8], [10.45, 2.67, 7.01], [2.44, 5.64, 6.91], [9.37, 9.19, 6.97], [5.17, 12.33, 8.06], [11.05, 7.18, 6.77], [7.24, 1.54, 11.74], [6.2, 10.5, 10.22], [9.26, 11.43, 5.51], [8.38, 0.68, 7.37], [12.23, 9.88, 6.61], [10.65, 11.24, 10.76], [2.17, 1.79, 1.03], [0.36, 7.09, 5.17], [1.57, 9.69, 8.94], [9.71, 4.93, 7.86], [1.97, 3.46, 8.41], [7.32, 10.94, 7.56], [2.57, 0.83, 7.47], [3.61, 4.95, 10.25], [0.53, 0.16, 2.58], [10.43, 4.94, 0.69], [4.88, 4.13, 8.28], [4.46, 9.62, 8.47], [2.64, 11.05, 6.92], [9.83, 5.04, 10.75], [11.35, 2.77, 11.74], [1.0, 4.34, 5.12], [2.71, 0.38, 11.87], [2.92, 11.88, 9.58], [1.97, 1.57, 4.18], [6.8, 8.44, 7.64], [7.71, 4.51, 4.93], [6.13, 7.21, 5.07], [8.63, 9.66, 9.73], [12.51, 4.9, 7.2], [9.16, 2.58, 9.6], [6.62, 2.08, 4.63], [0.58, 9.82, 4.3], [0.57, 7.49, 8.0], [8.06, 12.55, 9.81], [7.63, 3.27, 7.16], [5.26, 12.79, 11.05], [4.95, 10.07, 5.83], [4.59, 7.11, 7.19], [2.84, 10.94, 4.08], [6.59, 12.31, 5.26], [11.96, 3.53, 9.37], [0.2, 11.97, 8.22], [11.35, 11.94, 3.95], [5.34, 1.84, 6.83], [11.53, 6.47, 9.46], [11.34, 9.19, 9.14], [12.34, 5.25, 11.84], [0.88, 12.3, 5.42], [6.36, 1.9, 9.29], [11.2, 0.18, 6.36], [11.05, 0.85, 9.2], [9.16, 1.38, 4.87]]}}, "density": {"method": "The volume that VASP's r²SCAN gave after the learned potential's quench.", "known_error": "Against 31 measured amorphous metals it was 3% high on average, and its root-mean-square error in a change was 9%.", "g_per_cm3": 13.8}, "resistivity": {"method": "Calculated by the Kubo–Greenwood formula, in r²SCAN without spin, by our plane-wave PAW DFT code, at 500 eV on a shifted 3×3×3 mesh. The formula's delta function is broadened to a half-width of 0.1 eV at 1/e of its height. The conductivity is averaged over the axes. The structure is VASP's relaxed one, with no thermal motion, so the temperature enters only by the Fermi function. Spin–orbit coupling, localisation beyond the cell, and a real sample's impurities, voids and surfaces are left out.", "known_error": "It narrowly missed our bar on 93 measured amorphous metals with under 40% of Mn, Fe and Co. It was about 10% low on average, and the root-mean-square error of the logarithm was 26% (32% among films), against 53% for one constant. By a split made afterwards, the 71 that are based on transition metals give 21% against 28%, with 83% of clearly different pairs in the right order, where our bar is 85%. All ten that measure over 300 µΩ cm came out at 0.4 to 0.7 of that. Only one of the 93 held nitrogen, and none was a boride or phosphide of an early transition metal.", "at_300_k_microohm_cm": 154.0, "at_other_broadenings_microohm_cm": {"0.05 eV": 156.0, "0.2 eV": 148.0, "0.4 eV": 141.0}, "notes_on_the_results": {"cautions": ["Among the checked alloys that were calculated at 100 to 200 µΩ cm, one constant did as well as this method (22%), so a small difference from another such alloy may not be real."]}}, "density_of_states": {"method": "Our sums over the same levels, in r²SCAN without spin, by our plane-wave PAW DFT code, each broadened by exp(−x²/s²) with s = 0.15 eV, and counting both spins.", "known_error": "It wasn't checked against measurements. A measured Sommerfeld coefficient is larger than the bare one, by the electrons' coupling to vibrations and spins.", "at_the_fermi_level_per_ev_and_atom": 0.85}, "notes_on_the_results": {"caution": ["Some or all of this alloy's cells have partly unmixed, into domains about as wide as a cell. So the values can depend on the cell's size, and needn't be a uniform glass's."]}, "run_times": ["r²SCAN ground state and Kubo–Greenwood sums in our DFT code (100 atoms): 563 s on 16 vCPUs (AMD EPYC)."]}